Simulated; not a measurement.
{"formula": "CuInSeS", "space_group": "I2_12_12_1", "property": "second-order optical susceptibility", "method": {"name": "r²SCAN perturbation theory to third order, for the electrons at low frequency with the ions held", "program": "The DFT code, with our own scripts for the figures over directions", "known_error": "The error of these figures isn't known, since our tests against measurement counted no such run."}, "notes": ["The response has local fields but no excitons, and keeps r²SCAN's own gap, which is about 0.2 eV on its k-mesh, though a mesh can miss the band edges.", "A direction in square brackets is a lattice vector's.", "The remaining notes are on the crystal's structure and ground state.", "r²SCAN puts Cu's and Ag's filled d levels too high, so such a compound's gap is typically 0.6 to 1.1 eV too narrow, and can close."], "values": {"powder_d_pm_per_V": null, "largest_d_with_pump_and_harmonic_polarised_alike_pm_per_V": null}, "structure": {"cell": {"a": 5.653, "b": 5.663, "c": 11.411}, "sites": [["Cu", "4c", 0, 0.25, 0.14], ["In", "4c", 0, 0.25, 0.6274], ["Se", "4b", 0.25, 0.4639, 0], ["S", "4a", 0.2275, 0, 0.25]], "relaxed_in": "r²SCAN", "starting_structure": "a calculated one from the Materials Project"}, "ground_state": {"method": "r²SCAN", "program": "dft", "energy_above_hull_meV_per_atom": 5, "magnetic_order": "none"}, "notes_on_the_results": {"notes": ["This run failed a check, so its figures are only in these notes, as calculated, and aren't given as values. In r²SCAN the gap is only 0.20 eV, which is too small for us to rely on a response of third order. In r²SCAN the least direct gap is only 0.20 eV, which is too small for us to rely on a response of third order.", "d = χ⁽²⁾/2 in pm/V, with x, y and z along a, b and c: d₁₄ = −13.7, and symmetry gives the rest.", "Kurtz and Perry's root mean square over orientations, as for a powder, is 11.6 pm/V. With the pump and its harmonic polarised alike, d reaches 15.9 pm/V, along [221].", "The electrons' refractive index at low frequency is 3.273 for light polarised along a, 3.312 along b and 3.270 along c. Miller's ratio, the powder's d over the cube of the mean susceptibility of 9.79, is 0.012 pm/V.", "The k-points, the basis and the real-space grids leave an error of up to about 13% of the largest entry of χ⁽²⁾. That is the program's own bound, whose part from the k-points was 2 to 25 times the true error in our tests. Copper's filled 3d levels lie too high in r²SCAN, which often makes the gap far too narrow, so the electrons' response may be several times too large."]}, "run_times": {"this_property": ["r²SCAN DFPT Raman tensors and χ⁽²⁾ with their ground state (8 atoms, 4×4×4 k-mesh, 2,016-point non-uniform k-mesh for the field's response in a reduced basis): 2.6 h on 32 vCPUs (AMD EPYC)."]}}